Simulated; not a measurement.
{"formula": "InAl3As4", "space_group": "P-43m", "property": "a dopant's or impurity's charge states, levels and formation energy", "of": {"defect": "interstitial Na"}, "series": ["Guests between the atoms in InAl3As4 (P-43m)", "Na between the atoms in different crystals"], "results": {"r²SCAN": {"method": {"name": "r²SCAN supercell at one k-point, searched from several starting structures in PBEsol, corrected for its size, and set against HSE06's band edges, with the energies of the states that are stable or nearly so from a larger supercell of 96 atoms", "program": "VASP 6.6.1 for the supercells and the alignment of the band edges, and our DFT code for the host's permittivities, gap in HSE06 and competing phases, with our own scripts for the search, the relaxations and the size correction", "known_error": "As it's run here, against 10 measured levels of interstitials (all in Si or Ge), this method was 0.08 eV off on average, or 7% of the gap (18% at worst), where guessing mid-gap is 27% off. Any that it didn't find in the gap (2) count as at its edge. That passed our mark. The tests of the method as it's run here weren't blind: the calculation, and our rules for which values count, were refined after results on those cases had been seen, though nothing was fitted to them. Formation energies were checked only for 8 interstitial 3d metals in Si, and were 0.43 eV (16%) from measured ones on average, and mostly too low.", "formation_energies": "They are VASP's, all raised by 0.03 eV, which is our DFT code's difference from it on single points at a charge of +1, each with its own elements. That is because VASP's PAW files here are lighter."}, "values": {"host_band_gap_in_HSE06_eV": 2.15, "stable_charges": [1, 0], "transition_levels": [{"charges": "+1/0", "rests_on": "a hydrogen-like model with r²SCAN's band mass", "above_valence_band_eV": 2.1, "below_conduction_band_eV": 0.05, "kind": "shallow donor"}], "formation_energy_with_fermi_level_at_valence_band_top_eV": {"+1": 0.21, "0": 2.3, "-1": 5.14}, "formation_energy_with_fermi_level_in_mid_gap_eV": 1.28, "growth_for_these_energies": {"favours_the_defect": "most", "chemical_potentials_from_elements_at_0_K_eV": {"Na": -0.7}, "in_equilibrium_with": ["the phases into which the crystal would decompose, in its place", "solid InAs from the Materials Project", "solid NaInAs (structure by analogy)"]}}, "bader_charges": {"method": "Bader's partition of r²SCAN's density in our DFT code, on VASP's structures and spins, in units of e. They are usually much smaller than formal charges.", "by_the_cell's_charge": {"+1": {"guest": 0.79, "nearest_neighbours": [{"element": "In", "count": 2, "mean_charge": 0.78, "in_the_perfect_crystal": 0.83}, {"element": "Al", "count": 4, "mean_charge": 2.05, "in_the_perfect_crystal": 2.09}, {"element": "As", "count": 4, "mean_charge": -1.79, "in_the_perfect_crystal": -1.78}]}}}, "second_code": {"method": "Our DFT code repeated the stable states in r²SCAN as single points on VASP's structures and spins, with its own PAW files and its own energies of the elements. It then searched each for a lower electronic state, with the spin free and the atoms held. The structures, the band edges, any change in a larger supercell and any hydrogen-like estimate are taken from the first calculation, so those aren't checked.", "formation_energy_from_the_elements_in_mid_gap": {"VASP_eV": 0.55, "dft_eV": 0.58, "difference_as_percent": 5.7}, "search_by_charge": {"+1": "It found no state more than 0.05 eV lower."}}}, "HSE06": {"method": {"name": "HSE06 supercell at one k-point, with the atoms relaxed from where r²SCAN left them after a search in PBEsol, and corrected for its size, with r²SCAN's changes of energy in a larger supercell of 96 atoms", "program": "Our DFT code, after the semilocal runs in VASP 6.6.1, with our own scripts for the search, the relaxations and the size correction", "known_error": "As it's run here, against 9 measured levels of interstitials (all in Si or Ge), this method was 0.13 eV off on average, or 12% of the gap (28% at worst), where guessing mid-gap is 26% off. Any that it didn't find in the gap (2) count as at its edge. That missed our pass mark, since it lacked over a fifth of the levels. It gave no value for 1 more. The tests of the method as it's run here weren't blind: the calculation, and our rules for which values count, were refined after results on those cases had been seen, though nothing was fitted to them."}, "values": {"host_band_gap_eV": 2.15, "stable_charges": [1, 0], "transition_levels": [{"charges": "+1/0", "rests_on": "a hydrogen-like model with r²SCAN's band mass", "above_valence_band_eV": 2.1, "below_conduction_band_eV": 0.06, "kind": "shallow donor"}]}}, "DD-RSH-CAM": {"method": {"name": "DD-RSH-CAM supercell at one k-point, with the atoms relaxed from where r²SCAN left them after a search in PBEsol, and corrected for its size, with r²SCAN's changes of energy in a larger supercell of 96 atoms", "program": "Our DFT code, after the semilocal runs in VASP 6.6.1, with our own scripts for the search, the relaxations and the size correction", "known_error": "As it's run here, against 9 measured levels of interstitials (all in Si or Ge), this method was 0.23 eV off on average, or 20% of the gap (54% at worst), and mostly too high, where guessing mid-gap is 26% off. Any that it didn't find in the gap (2) count as at its edge. That missed our pass mark, since it lacked over a fifth of the levels. It gave no value for 1 more. The tests of the method as it's run here weren't blind: the calculation, and our rules for which values count, were refined after results on those cases had been seen, though nothing was fitted to them."}, "values": {"host_band_gap_eV": 2.26, "stable_charges": [1, 0], "transition_levels": [{"charges": "+1/0", "rests_on": "a hydrogen-like model with r²SCAN's band mass", "above_valence_band_eV": 2.2, "below_conduction_band_eV": 0.06, "kind": "shallow donor"}]}}}, "agreement": "The functionals r²SCAN, HSE06 and DD-RSH-CAM agree that this defect can turn positive (a donor level), and that it is stable at a charge of +1 and 0. A level counts here however deep it is, and needn't dope the crystal. The one level that can be compared is (+1/0): r²SCAN, HSE06 and DD-RSH-CAM make it shallow by the same hydrogen-like model, and differ by 1% of the gap. These results aren't independent: the hybrids start from r²SCAN's structures and spins, or from each other's, and try no other charge, and r²SCAN takes HSE06's band edges.", "formation_energy_from_the_elements_in_mid_gap": {"about": "The guest comes from its element at 0 K, and any atom that it replaces returns to its own, so no compound limits their chemical potentials. The Fermi level is in the middle of HSE06's gap, and each method has its own lowest charge there. The elements have r²SCAN's structures and magnetic orders in each method, but for weak moments and moves worth under 0.05 eV, and any change that r²SCAN found in a larger supercell is added in each. Unless it's noted otherwise, the r²SCAN and rev-vdW-DF2 values are VASP's, shifted by our DFT code's difference from it on single points in r²SCAN. The HSE06 value comes from the same code and supercells as its levels, with no dispersion forces. The rev-vdW-DF2 value comes from single points in VASP on r²SCAN's structures and spins, at each charge within 0.5 eV of the lowest in r²SCAN. HSE06's and rev-vdW-DF2's formation energies haven't been checked against measurements.", "r²SCAN": {"program": "VASP, shifted towards our DFT code", "charge": 1, "energy_eV": 0.58}, "HSE06": {"program": "our DFT code", "charge": 1, "energy_eV": 0.72, "by_charge_with_fermi_level_at_valence_band_top_eV": {"+1": -0.36}}, "rev-vdW-DF2": {"program": "VASP, shifted towards our DFT code", "charge": 1, "energy_eV": 0.73}, "agreement": {"on_the_sign": "they agree", "spread_eV": 0.15, "spread_as_percent_of_the_mean_size": 22}}, "explaining_quantities": {"about": "These are for the first supercell, and the charges that came out stable, except those whose energy is only an estimate. Each functional relaxes from the last one's structure, and stops once it's predicted to gain under 8 meV more (16 in r²SCAN, after its first step), so distances may be a few hundredths of an Å off its own minimum, or still the last one's. One k-point can split bonds that should be equal, by as much as 6% for a soft centre in a narrow gap, and so a splitting of that size doesn't show a real distortion. A guest's move off its site may be false too. Orbitals are Kohn–Sham ones at the supercell's one k-point, which misses the band edges, and count from that functional's own valence-band top with no correction for the cell's charge, so they aren't transition levels. The nearest atoms needn't all be bonded.", "host_band_edges_on_r²SCAN's_structure_with_the_mean_potentials_aligned": {"r²SCAN": {"valence_band_top_eV": 0.0, "conduction_band_bottom_eV": 1.87}, "HSE06": {"valence_band_top_eV": -0.21, "conduction_band_bottom_eV": 1.94}}, "host_static_permittivity_in_r²SCAN_principal_values": [11.2, 11.2, 11.2], "r²SCAN": {"moments_and_shares": "within VASP's atomic spheres", "by_charge": {"+1": {"no_atom_moved_in_this_functional": true, "nearest_atoms_Å": {"As": [2.62, 2.62, 2.62, 2.63], "Al": [2.97, 2.97, 2.98, 2.98], "In": [2.99, 3.01]}, "largest_move_of_a_host_atom_Å": 0.11, "the_cell's_moment_μB": 0, "highest_filled_orbital": {"eV": -0.5, "percent_on_the_guest": 0}, "lowest_empty_orbital": {"eV": 2.15, "percent_on_the_guest": 0}}}}, "HSE06": {"moments_and_shares": "Hirshfeld's and Voronoi's, in our DFT code", "by_charge": {"+1": {"no_atom_moved_in_this_functional": true, "nearest_atoms_Å": {"As": [2.62, 2.62, 2.62, 2.62], "Al": [2.97, 2.97, 2.98, 2.98], "In": [2.99, 3.01]}, "largest_move_of_a_host_atom_Å": 0.11, "the_cell's_moment_μB": 0, "highest_filled_orbital": {"eV": -0.55, "percent_on_the_guest": 0}, "lowest_empty_orbital": {"eV": 2.45, "percent_on_the_guest": 2}}}}, "DD-RSH-CAM": {"moments_and_shares": "Hirshfeld's and Voronoi's, in our DFT code", "by_charge": {"+1": {"no_atom_moved_in_this_functional": true, "nearest_atoms_Å": {"As": [2.62, 2.62, 2.62, 2.63], "Al": [2.97, 2.97, 2.98, 2.98], "In": [2.99, 3.01]}, "largest_move_of_a_host_atom_Å": 0.11, "the_cell's_moment_μB": 0, "highest_filled_orbital": {"eV": -0.55, "percent_on_the_guest": 0}, "lowest_empty_orbital": {"eV": 2.54, "percent_on_the_guest": 2}}}}}, "structure": {"host": {"relaxed_in": "r²SCAN", "relaxed_by": "our DFT code", "cell": {"a": 5.781}, "sites": [["In", "1a", 0, 0, 0], ["Al", "3c", 0, 0.5, 0.5], ["As", "4e", 0.2605, 0.2605, 0.2605]], "starting_structure": "an ordered model of a disordered alloy, made by putting other elements into a structure from the Materials Project or the Crystallography Open Database and relaxing it with the learned potential PET-OMat"}, "defect_in_r²SCAN": {"supercell_vectors_Å": [[-5.781, -5.781, 5.781], [-5.781, 5.781, 5.781], [-5.781, 0.0, -11.561]], "the_16_nearest_atoms_from_the_guest_by_charge_Å": {"+1": [["As", -1.43, 1.56, 1.55], ["As", -1.43, -1.55, -1.55], ["As", 1.44, -1.55, 1.55], ["As", 1.44, 1.55, -1.55], ["Al", 0.01, 0.01, 2.97], ["Al", 0.0, -2.97, -0.01], ["Al", 0.0, 0.01, -2.98], ["Al", 0.01, 2.98, -0.01], ["In", -2.99, 0.01, -0.01], ["In", 3.01, 0.0, 0.0], ["As", -1.38, -1.51, 4.29], ["As", -1.38, -4.3, 1.51], ["As", -1.4, 4.29, -1.52], ["As", 1.41, 4.29, 1.51], ["As", 1.38, -1.51, -4.3], ["As", 1.41, 1.52, 4.29]]}}}, "notes": {"on all the methods": ["Charges from +1 to −1 were calculated, in a supercell of 48 atoms whose images lie 10.0 Å apart. There, at one mean-value k-point, away from Γ, VASP relaxed 32 defect structures with PBEsol, and then, with r²SCAN, the best at each charge that the defect held. A relaxation stops, often at its first step in the second functional, once it is predicted to gain under 4 meV more in the first or 8 meV in the second (16 after its first step), and that gain is counted. One that runs out of steps may have up to 50 meV left. The size correction (after Kumagai and Oba) uses a static permittivity of 11.2. Of the structures in PBEsol, 16 began from random places, at a charge of +1. An earlier best structure at each such charge was also relaxed further in PBEsol, towards a tolerance of 0.2 meV. Where PBEsol left other forms near the best there, the lowest few were relaxed in r²SCAN too. Last, two in PBEsol began from the best structure of a nearby charge. That stage found no clearly lower state that is counted.", "At a charge of +1, it has 4 As at 2.62 Å, 4 Al at 2.97 Å and 2 In at 3.00 Å.", "Only its likeliest places and some random ones were calculated, so a lower one may have been missed.", "A guest that takes a host atom's site, and leaves that atom between the others, can count as this defect too, but the search often misses such forms. The values aren't compared with those of the two as separate defects, which may cost less.", "Only the nearest neighbours are listed, so longer bonds may be left out.", "Every value leaves out spin–orbit coupling, which in r²SCAN narrows the host's gap by 0.10 eV (5%).", "The host was relaxed with its symmetry kept. On a coarser k-mesh that both codes took, VASP's gap with the supercell's PAW files differs from our DFT code's in HSE06 by +0.001 eV (+0.0%), and in DD-RSH-CAM by +0.015 eV (+0.7%).", "DD-RSH-CAM's share of exact exchange comes from the electronic permittivity in r²SCAN, and wasn't made self-consistent. Fitted to the screening in the random-phase approximation on r²SCAN's bands, its inverse range is 1.19 Å⁻¹.", "The search can still miss a lower structure. In 91 settled defects of a random sample, twelve further random starting structures at each charge that they held lowered the least energy at some Fermi level by over 0.1 eV in 11, in r²SCAN's first supercell. The median of those falls was 0.4 eV (17% of the gap), and the largest 1.9 eV. Counting unstable charges too, 27 of 424 states fell by over 0.1 eV. This record's search had one more round than was tested there, and how often that still misses a structure wasn't measured.", "To scale any error here, 0.1 eV is 4.6% of this crystal's gap in HSE06. The tests and other runs of ours that the methods' notes cite mostly used earlier builds of the programs."], "on r²SCAN": ["Aligned by the mean electrostatic potential, HSE06's valence-band top lies 0.21 eV below r²SCAN's, and its conduction-band bottom 0.07 eV above r²SCAN's, whose gap is 1.87 eV with the supercell's settings. Unless it is said below, a deep level stays put while those edges move, so its depth changes by that edge's shift.", "With r²SCAN, VASP also relaxed the states that are stable or nearly so in a larger supercell, of 96 atoms whose images lie 14.2 Å apart, and corrected them likewise. That changed their energies by −0.02 eV at +1. The results include those changes, while the structures are the first cell's. Any other charge takes the change of the nearest one that was repeated. Counting from the valence-band top, the first cell alone gave (+1/0) shallow, about 0.055 eV from the conduction-band bottom by a hydrogen-like model.", "The level (+1/0) is shallow: no deeper state of its electron was found by a search that began in PBEsol, and a hydrogen-like model with a calculated band mass of 0.51 free-electron masses binds it by roughly 0.055 eV. No negative state was found to be stable in the gap (though the crossing (+1/−1) lies only 0.32 eV inside the conduction band).", "At a charge of −1 it or the atoms near it can rearrange, but the best such structure that was found misses being stable by 0.69 eV where it comes nearest: it has 3 Al at 2.72 Å, 1 In at 2.74 Å and 6 As at 2.85 to 2.90 Å.", "These energies put the crystal 11 meV per atom above its competing phases of other formulas, which is within the functional's error, so it is taken as level with them, which narrows the chemical potentials' range or fixes them. From its element at 0 K, whatever else that would form, it costs 0.71 eV less.", "The chemical potentials rest on energies at 0 K in r²SCAN, by our DFT code, of the elements, the host and any competing phases, each relaxed within its symmetry and searched for lower magnetic states in small cells. Those phases were picked from lists of known and predicted crystals by earlier calculations and learned potentials' estimates, so one may have been missed. Unmeasured cells that seem to be only the host with a little of the guest weren't counted.", "The potentials depend on a compound of which our lists have no measured structure. If it isn't really so stable, the defect would usually cost less."], "on HSE06": ["Our DFT code then relaxed the perfect cell and three of the defect's structures in HSE06, on the same lattice. The perfect cell's atoms moved by up to 0.01 Å, which gained 0.00 eV, and the defect's structures were given the same moves beforehand. The valence-band top and the gap of 2.15 eV are HSE06's by our DFT code for the crystal's own cell, whose atoms were relaxed likewise, but on a k-mesh and with its symmetry kept. That hardly changed the gap.", "At each structure's end our DFT code searched for a lower electronic state, with the net spin free. The atoms were held in that search, so it can miss a state that is lower only once they have moved. For the states that count it found none more than 0.03 eV lower.", "With r²SCAN, VASP also relaxed the states that are stable or nearly so in a larger supercell, of 96 atoms whose images lie 14.2 Å apart, and corrected them likewise. That changed their energies by −0.02 eV at +1. HSE06 wasn't run in that cell, and its energies at those charges are given the same changes. Any other charge takes the change of the nearest one that was repeated.", "As the Fermi level rises through the gap, the defect's charge goes from +1 to 0. (+1/0) is shallow: no deeper state of its electron was found, and a hydrogen-like model with a calculated band mass of 0.51 free-electron masses binds it by roughly 0.055 eV. No negative state was found to be stable in the gap.", "Counting from the valence-band top, the study from r²SCAN's energies, in the same gap, has (+1/0) shallow, about 0.055 eV from the conduction-band bottom by a hydrogen-like model.", "In HSE06 some of the charge is in a band at a charge of 0 and −1, so those are left out.", "The defect's own relaxation in HSE06 gained 0.00 eV at +1.", "These further numbers aren't settled. A state at a charge of 0 isn't counted, since some of the charge is in a band. If it is counted, then by HSE06's own states, at +1, 0 and −1, (+1/0) lies 0.05 eV inside the conduction band. The energy of so spread an electron depends on the cell. At its one k-point, the perfect crystal's lowest empty level lies 0.40 eV above the conduction-band bottom, and the electron gains up to 0.11 eV by exchange with itself.", "A shallow level's depth isn't the hybrid's own, since the model takes the mass and permittivity that the study in r²SCAN used."], "on DD-RSH-CAM": ["Our DFT code then relaxed the perfect cell and three of the defect's structures in DD-RSH-CAM, on the same lattice. The perfect cell's atoms hardly moved. The valence-band top and the gap of 2.26 eV are DD-RSH-CAM's by our DFT code for the crystal's own cell, whose atoms were relaxed likewise, but on a k-mesh and with its symmetry kept. That hardly changed the gap. DD-RSH-CAM's share of exact exchange falls from 100% at short range to 11% at long range, which is the inverse of the crystal's electronic permittivity, and is half way between at 0.4 Å.", "At each structure's end our DFT code searched for a lower electronic state, with the net spin free. The atoms were held in that search, so it can miss a state that is lower only once they have moved. For the states that count it found none more than 0.03 eV lower.", "With r²SCAN, VASP also relaxed the states that are stable or nearly so in a larger supercell, of 96 atoms whose images lie 14.2 Å apart, and corrected them likewise. That changed their energies by −0.02 eV at +1. DD-RSH-CAM wasn't run in that cell, and its energies at those charges are given the same changes. Any other charge takes the change of the nearest one that was repeated.", "As the Fermi level rises through the gap, the defect's charge goes from +1 to 0. (+1/0) is shallow: no deeper state of its electron was found, and a hydrogen-like model with a calculated band mass of 0.51 free-electron masses binds it by roughly 0.055 eV. No negative state was found to be stable in the gap.", "Counting from the valence-band top, the study from r²SCAN's energies, in HSE06's gap of 2.2 eV, has (+1/0) shallow, about 0.055 eV from the conduction-band bottom by a hydrogen-like model.", "In DD-RSH-CAM some of the charge is in a band at a charge of 0 and −1, so those are left out.", "The defect's own relaxation in DD-RSH-CAM gained 0.00 eV at +1.", "These further numbers aren't settled. A state at a charge of 0 isn't counted, since some of the charge is in a band. If it is counted, then by DD-RSH-CAM's own states, at +1, 0 and −1, (+1/0) lies 0.06 eV below the conduction-band bottom. The energy of so spread an electron depends on the cell. At its one k-point, the perfect crystal's lowest empty level lies 0.38 eV above the conduction-band bottom, and the electron gains up to 0.20 eV by exchange with itself.", "A shallow level's depth isn't the hybrid's own, since the model takes the mass and permittivity that the study in r²SCAN used."]}, "run_times": ["HSE06 single point, with a search for lower states, in our DFT code (48 atoms): 124 s on 8 vCPUs (AMD EPYC).", "HSE06 relaxation, with a search for lower states, in our DFT code, 4 runs (48 to 49 atoms): 80 to 288 s each on 8 vCPUs (AMD EPYC, Intel Xeon).", "HSE06 band edges of the host in our DFT code, 2 runs (8 atoms): 7 to 12 s each on 16 vCPUs (AMD EPYC).", "HSE06 relaxation of the host's own cell in our DFT code (8 atoms): 13 s on 8 vCPUs (AMD EPYC).", "DD-RSH-CAM single point, with a search for lower states, in our DFT code (48 atoms): 121 s on 8 vCPUs (AMD EPYC).", "DD-RSH-CAM relaxation, with a search for lower states, in our DFT code, 4 runs (48 to 49 atoms): 56 to 506 s each on 8 vCPUs (AMD EPYC, Intel Xeon).", "DD-RSH-CAM band edges of the host in our DFT code, 2 runs (8 atoms): 8 to 15 s each on 16 vCPUs (AMD EPYC).", "DD-RSH-CAM relaxation of the host's own cell in our DFT code (8 atoms): 19 s on 8 vCPUs (AMD EPYC).", "HSE06 single point of a reference in our DFT code (1 atoms): 14 s on 8 vCPUs (AMD EPYC).", "r²SCAN single point, with a search for lower states, in our DFT code, 2 runs (48 to 49 atoms): 37 to 73 s each on 8 vCPUs (AMD EPYC, Intel Xeon).", "r²SCAN single point of a reference in our DFT code (1 atoms): 5 s on 8 vCPUs (Intel Xeon)."]}